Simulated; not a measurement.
{"formula": "HgTl4OSe", "space_group": "P2_1/m", "property": "Bader charges", "method": {"name": "r²SCAN+rVV10, with Bader's analysis of the density", "program": "our DFT code", "known_error": "In our tests on over 100 crystals, our DFT code's and VASP's mean charges of an element differed by 0.01 e in the median, and by about 0.3 e at most, in perchlorates, where our DFT code's match a calculation with all the electrons."}, "notes": ["Sites are numbered by element in the order of the structure's list, and are given only where an element's atoms differ by 0.05 e or more.", "A Bader charge is not an oxidation state: in a salt it's usually smaller, and in an alloy it also counts how the atoms share the space.", "Our own script averages the atoms' charges, and gives any maximum of the density on a bond between two like atoms of a non-metal or metalloid to those atoms.", "The values leave out spin–orbit coupling.", "The remaining notes are on the crystal's structure and ground state.", "Without spin–orbit coupling, a narrow gap in r²SCAN+rVV10 of a compound of Sb, Te, Hg or Tl can be too wide as well as too narrow."], "structure": {"cell": {"a": 6.743, "b": 6.843, "c": 8.899, "beta": 109.37}, "sites": [["Hg", "2e", 0.2647, 0.25, 0.0976], ["Tl", "2e", 0.5772, 0.25, 0.8543], ["Tl", "2e", 0.6332, 0.25, 0.445], ["Tl", "4f", 0.0599, -0.0026, 0.7587], ["O", "2e", 0.8097, 0.25, 0.72], ["Se", "2e", 0.2167, 0.25, 0.5224]], "relaxed_in": "r²SCAN+rVV10", "starting_structure": "a calculated one from the Alexandria database"}, "values": {"mean_charges_e": {"Hg": -0.1, "Tl": 0.54, "O": -1.15, "Se": -0.89}, "charges_of_unlike_sites_e": {"Tl1": 0.56, "Tl2": 0.56, "Tl3": 0.51}, "mean_basin_volumes_Å3": {"Hg": 32.9, "Tl": 28.8, "O": 14.6, "Se": 31.1}}, "ground_state": {"method": "r²SCAN+rVV10", "program": "our DFT code", "energy_above_hull_meV_per_atom": 39, "magnetic_order": "none"}, "run_times": {"this_property": ["Our DFT code, r²SCAN+rVV10 single point with Bader charges (14 atoms, 96 k-points): 21 s on 16 vCPUs (Intel Xeon)."]}}